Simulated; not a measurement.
{"formula": "Y3AuGa12", "space_group": "P4/mmm", "property": "Bader charges", "method": {"name": "r²SCAN, with Bader's analysis of the density", "program": "our DFT code", "known_error": "In our tests on over 100 crystals, our DFT code's and VASP's mean charges of an element differed by 0.01 e in the median, and by about 0.3 e at most, in perchlorates, where our DFT code's match a calculation with all the electrons."}, "notes": ["Sites are numbered by element in the order of the structure's list, and are given only where an element's atoms differ by 0.05 e or more.", "A Bader charge is not an oxidation state: in a salt it's usually smaller, and in an alloy it also counts how the atoms share the space.", "Our own script averages the atoms' charges, and gives any maximum of the density on a bond between two like atoms of a non-metal or metalloid to those atoms.", "Electrons between the atoms, as in an electride, count as an atom's unless the density has a maximum there.", "The values leave out spin–orbit coupling."], "values": {"mean_charges_e": {"Y": 1.51, "Au": -0.81, "Ga": -0.31}, "charges_of_unlike_sites_e": {"Y1": 1.48, "Y2": 1.53, "Ga1": -0.47, "Ga2": 0.02, "Ga3": -0.58, "Ga4": -0.47, "Ga5": -0.06}, "mean_basin_volumes_Å3": {"Y": 15.5, "Au": 21.7, "Ga": 19.5}}, "structure": {"cell": {"a": 4.181, "c": 17.258}, "sites": [["Y", "1a", 0, 0, 0], ["Y", "2g", 0, 0, 0.2579], ["Au", "1b", 0, 0, 0.5], ["Ga", "1c", 0.5, 0.5, 0], ["Ga", "1d", 0.5, 0.5, 0.5], ["Ga", "2h", 0.5, 0.5, 0.234], ["Ga", "4i", 0, 0.5, 0.1273], ["Ga", "4i", 0, 0.5, 0.3889]], "relaxed_in": "r²SCAN", "starting_structure": "a calculated one from the Alexandria database"}, "ground_state": {"method": "r²SCAN", "program": "our DFT code", "energy_above_hull_meV_per_atom": 116, "magnetic_order": "none"}, "run_times": {"this_property": ["Our DFT code, r²SCAN single point with Bader charges (16 atoms, 288 k-points): 49 s on 4 vCPUs (Intel Xeon)."]}}